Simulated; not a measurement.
{"formula": "Mg4ZrRh5", "space_group": "P4/mmm", "property": "Bader charges", "method": {"name": "r²SCAN, with Bader's analysis of the density", "program": "our DFT code", "known_error": "In our tests on over 100 crystals, our DFT code's and VASP's mean charges of an element differed by 0.01 e in the median, and by about 0.3 e at most, in perchlorates, where our DFT code's match a calculation with all the electrons."}, "notes": ["Sites are numbered by element in the order of the structure's list, and are given only where an element's atoms differ by 0.05 e or more.", "A Bader charge is not an oxidation state: in a salt it's usually smaller, and in an alloy it also counts how the atoms share the space.", "Our own script averages the atoms' charges, and gives any maximum of the density on a bond between two like atoms of a non-metal or metalloid to those atoms.", "Electrons between the atoms, as in an electride, count as an atom's unless the density has a maximum there."], "structure": {"cell": {"a": 3.169, "c": 15.369}, "sites": [["Mg", "2g", 0, 0, 0.2091], ["Mg", "2g", 0, 0, 0.4021], ["Zr", "1a", 0, 0, 0], ["Rh", "1d", 0.5, 0.5, 0.5], ["Rh", "2h", 0.5, 0.5, 0.1022], ["Rh", "2h", 0.5, 0.5, 0.3025]], "relaxed_in": "r²SCAN", "starting_structure": "a calculated one from the Alexandria database"}, "values": {"mean_charges_e": {"Mg": 1.58, "Zr": 1.64, "Rh": -1.59}, "charges_of_unlike_sites_e": {"Rh1": -1.61, "Rh2": -1.51, "Rh3": -1.67}, "mean_basin_volumes_Å3": {"Mg": 5.3, "Zr": 12.3, "Rh": 24.2}}, "ground_state": {"method": "r²SCAN", "program": "our DFT code", "energy_above_hull_meV_per_atom": 52, "magnetic_order": "none"}, "run_times": {"this_property": ["Our DFT code, r²SCAN single point with Bader charges (10 atoms, 576 k-points): 16 s on 4 vCPUs (AMD EPYC)."]}}